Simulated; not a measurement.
{"formula": "Ba6AuIn2N", "space_group": "P2_1/c", "property": "electric field gradients and quadrupole couplings", "method": {"name": "r²SCAN", "program": "dft", "known_error": "These runs use the DFT code's usual PAW data, as the ground state did."}, "notes": ["The gradients are for atoms at rest. Vzz is the tensor's principal value of largest size. A coupling is the size of eQVzz/h, for the isotope's tabulated quadrupole moment Q (Stone, IAEA, INDC(NDS)-0833, 2021). A site's number counts its element's sites in the structure's order.", "Spin–orbit coupling is left out, which can move the gradients at and beside Au and In. In our tests it moved some heavy elements' by next to nothing, and Bi's in Bi₂Se₃ by over half.", "At Ba1, Ba2, Ba3, In and N, a coarser mesh of k-points may change the gradient by up to a quarter, or by 0.04 × 10²¹ V/m² where it is small.", "The gradients are those of the magnetic state, whose order, uneven filling of the orbitals or slight distortion can give a site a gradient or an asymmetry that the structure's symmetry forbids. Where it makes a site's atoms differ, the largest is given. An NQR line leaves out the hyperfine field of that order, which would split it.", "The remaining notes are on the crystal's structure and ground state.", "r²SCAN can give a metal moments that are too large, or that the real one lacks, and can choose the wrong order."], "caution": "Some of these results are doubtful; see the notes after them.", "structure": {"cell": {"a": 8.153, "b": 8.404, "c": 14.21, "beta": 124.68}, "sites": [["Ba", "4e", 0.179, 0.1809, 0.4564], ["Ba", "4e", 0.2834, 0.7228, 0.4606], ["Ba", "4e", 0.3526, 0.0136, 0.2721], ["Au", "2a", 0, 0, 0], ["In", "4e", 0.2331, 0.0597, 0.7514], ["N", "2d", 0.5, 0, 0.5]], "relaxed_in": "r²SCAN", "starting_structure": "a calculated one from the Alexandria database"}, "values": {"sites": {"Ba1": {"Vzz_1e21_V_per_m2": -11.7, "asymmetry": 0.38, "isotope": "137Ba", "quadrupole_coupling_size_MHz": 66.6, "highest_NQR_line_MHz": 34.0}, "Ba2": {"Vzz_1e21_V_per_m2": -13.3, "asymmetry": 0.52, "isotope": "137Ba", "quadrupole_coupling_size_MHz": 76.1, "highest_NQR_line_MHz": 39.8}, "Ba3": {"Vzz_1e21_V_per_m2": -13.3, "asymmetry": 0.35, "isotope": "137Ba", "quadrupole_coupling_size_MHz": 76.1, "highest_NQR_line_MHz": 38.8}, "Au": {"Vzz_1e21_V_per_m2": 4.2, "asymmetry": 0.77, "Vzz_axis": "at 43° to its shortest bond (to Ba)", "isotope": "197Au", "quadrupole_coupling_size_MHz": 55.5, "highest_NQR_line_MHz": 30.4}, "In": {"Vzz_1e21_V_per_m2": -2.6, "asymmetry": 0.9, "isotope": "115In", "quadrupole_coupling_size_MHz": 48.6, "highest_NQR_line_MHz": 7.54}, "N": {"Vzz_1e21_V_per_m2": -0.42, "asymmetry": 0.23, "isotope": "14N", "quadrupole_coupling_size_MHz": 0.207, "highest_NQR_line_MHz": 0.167}}}, "ground_state": {"method": "r²SCAN", "program": "dft", "energy_above_hull_meV_per_atom": 33, "magnetic_order": "ferromagnetic"}, "notes_on_the_results": {"notes": ["By Löwdin's projections in the DFT code, Au's d orbitals hold 9.73 electrons, and dxy + dx²−y² − (dxz + dyz)/2 − dz² is 0.00, with z along the axis of Vzz. These counts move charge from anions to cations, so they compare only between sites with like neighbours, and to about 0.03 electron. A positive imbalance makes Vzz more positive, but uneven p orbitals, which aren't counted, often outweigh it.", "The gradient at Au is less sure than the known error says. Those of linear gold(I) were 11 to 38% too small, and those of square-planar gold(III) up to 1.9 mm/s off, most of all where the measured one is near zero.", "Where the asymmetry is near 1, Vzz's sign and axis say little."]}, "run_times": {"this_property": ["r²SCAN single point with electric field gradients (20 atoms, 240 k-points, spin-polarised): 12 min on 16 vCPUs (Intel Xeon).", "r²SCAN single point with electric field gradients on a coarser k-mesh as a check (20 atoms, 120 k-points, spin-polarised): 4.1 min on 16 vCPUs (Intel Xeon).", "r²SCAN single point (20 atoms, 192 k-points, spin-polarised): 4.7 min on 16 vCPUs (AMD EPYC).", "Together these used 5.6 vCPU-hours."]}}